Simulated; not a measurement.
{"guest": "Mo", "face": "Al₃Sc(111)", "about": "Mo in place of Al, from the face inwards. That bears on whether it gathers at the face of a growing film of Al3Sc, or is buried in it. The face was cut from the crystal with a = 4.09 Å, with Al and Sc outermost.", "method": "Plane-wave PAW DFT in VASP 6.6.1, with its usual datasets at 450 eV. rev-vdW-DF2 made the structures, from the proposals of the learned potential PET-MAD. RPBE, BEEF-vdW and r²SCAN+rVV10 are single points on those, with all lengths scaled to each one's own lattice. The face is an ideal one, in a small cell with no other defect, and energies are electronic unless they say otherwise. The slab is Al54Sc18, 12.0 Å thick with its lowest 24 atoms held, in a cell of 0.87 nm² by 25.3 Å. Its k-mesh is 2×2 shifted for structures and 4×4 shifted for energies, which are extrapolated from a Gaussian smearing of 0.2 eV, and have a dipole correction. The slab's runs have no spin, and each state was tested for a magnet from one start in rev-vdW-DF2. Against rev-vdW-DF2's, lengths are +1.1% in RPBE, +0.1% in BEEF-vdW, -0.3% in r²SCAN+rVV10. The guest is counted from solid Mo, and the atom that it replaces from solid Al, which needn't be in equilibrium with this compound.", "search": "One Al atom was replaced in each of 3 of its planes. At each site, PET-MAD relaxed 32 starts up to 1.5 Å off the site, and DFT the lowest one or two that stayed within 2.4 Å of it and left the other atoms on theirs. Any structure in which whole planes of the film had slid was set aside, even if lower, since these values are for the unfaulted film. The guest may be lower between the atoms, on top of the face, or where a neighbour has filled the site, none of which is sought here, and nor is any barrier.", "known_errors": ["Our check against measurements, mostly quoted ones, had only lone atoms in pure metals, with no halogen and only two on a lattice site. It added the interstitials' zero-point energies. For the deepest H's energy against the enthalpy of solution in the bulk, in 14 cases (H), rev-vdW-DF2 was off by a mean 0.11 eV (24% of their mean size), and by 21% in the changes between them, which met our mark. The first figure is 42% in RPBE, 52% in BEEF-vdW and 23% in r²SCAN+rVV10. For the face's state against the deepest, beside the enthalpy of segregation, in 15 cases (C, S, Si and H), rev-vdW-DF2 was off by a mean 0.29 eV (23% of their mean size), and by 56% in the changes between them, which missed our mark. The first figure is 25% in RPBE, 25% in BEEF-vdW and 30% in r²SCAN+rVV10. Those on a lattice site were off by 0.70 eV (50%) and 0.75 eV (79%), against measurements that we had marked beforehand as weak.", "In random samples, the differences between a case's states and tops moved by a mean 0.01 eV (1% of their mean size) and at most 0.10 eV, in 174 cases, with two more k-points each way in rev-vdW-DF2. Lone atoms' formation energies then moved by a mean 0.01 eV (1% of their mean size) and at most 0.14 eV, in 171 cases. The Bader charges' grid wasn't tested.", "Our DFT code, a second code with its own datasets, differed on the energies between states and tops by a mean 0.02 eV (1% of their mean size) and at most 0.14 eV, in 122 cases, and in r²SCAN+rVV10 by a mean 0.02 eV (1% of their mean size) and at most 0.15 eV, in 122 cases. It didn't repeat the formation energies.", "On lattice sites, a larger slab moved those differences in rev-vdW-DF2 by a mean 0.11 eV (13% of their mean size) and at most 0.53 eV, in 18 cases, and the formation energies by a mean 0.09 eV (5% of their mean size) and at most 0.59 eV, in 20 cases.", "Between the atoms, a larger slab moved those differences in rev-vdW-DF2 by a mean 0.08 eV (4% of their mean size) and at most 0.37 eV, in 9 cases, and the formation energies by a mean 0.05 eV (4% of their mean size) and at most 0.20 eV, in 9 cases.", "With three times the starts, on the same potential, 1 of 119 states and 1 of 15 tops were new or over 0.05 eV lower."], "sites": [{"site_under_the_outermost_atoms_Å": 0.0, "the_guest_lies": "in the site", "formation_energy_eV": {"rev-vdW-DF2": 1.75, "RPBE": 1.6, "BEEF-vdW": 1.59, "r²SCAN+rVV10": 1.77, "range": "0.18 eV, 11% of their mean size", "signs": "agree"}, "energy_over_that_at_4.9_Å_eV": {"rev-vdW-DF2": 0.69, "RPBE": 0.62, "BEEF-vdW": 0.59, "r²SCAN+rVV10": 0.66, "range": "0.10 eV, 16% of their mean size", "signs": "agree"}, "in_rev-vdW-DF2": {"move_off_the_site_Å": 0.29, "height_over_the_clean_face's_outermost_atoms_Å": -0.27, "nearest_neighbours_Å": {"Al": [2.76, 2.76, 2.82, 2.82, 2.82, 2.82], "Sc": [2.8, 2.86, 2.86]}, "bader_charge_e": -1.1, "largest_move_of_a_film_atom_Å": 0.15, "it_and_its_neighbours_Å": "Mo 0.00 0.00 -0.27; Al 1.65 0.09 -2.49; Al -0.75 1.47 -2.49; Sc -0.80 -1.38 -2.57; Al 0.06 2.82 -0.12; Al -2.45 -1.39 -0.08; Al 2.41 1.46 -0.12; Al 0.02 -2.81 -0.08; Sc 2.49 -1.39 -0.20; Sc -2.45 1.46 -0.20"}}, {"site_under_the_outermost_atoms_Å": 2.5, "the_guest_lies": "in the site", "formation_energy_eV": {"rev-vdW-DF2": 0.99, "RPBE": 0.91, "BEEF-vdW": 0.91, "r²SCAN+rVV10": 1.02, "range": "0.11 eV, 11% of their mean size", "signs": "agree"}, "energy_over_that_at_4.9_Å_eV": {"rev-vdW-DF2": -0.08, "RPBE": -0.06, "BEEF-vdW": -0.09, "r²SCAN+rVV10": -0.09, "range": "0.03 eV, of values near zero", "signs": "agree"}, "in_rev-vdW-DF2": {"move_off_the_site_Å": 0.01, "height_over_the_clean_face's_outermost_atoms_Å": -2.51, "nearest_neighbours_Å": {"Sc": [2.81, 2.9, 2.9, 2.93], "Al": [2.82, 2.82, 2.83, 2.83, 2.85, 2.85, 2.89, 2.89]}, "bader_charge_e": -1.12, "largest_move_of_a_film_atom_Å": 0.14, "it_and_its_neighbours_Å": "Mo 0.00 0.00 -2.51; Sc 0.82 1.41 -0.23; Al -2.43 -1.43 -2.51; Al -0.02 -2.82 -2.51; Al 2.45 1.42 -2.55; Al 0.01 2.83 -2.55; Al -0.78 1.43 -4.85; Al 1.63 0.04 -4.85; Al -1.67 -0.07 -0.15; Al 0.78 -1.48 -0.15; Sc 2.51 -1.45 -2.56; Sc -2.51 1.45 -2.56; Sc -0.83 -1.44 -4.92"}}, {"site_under_the_outermost_atoms_Å": 4.9, "the_guest_lies": "in the site", "formation_energy_eV": {"rev-vdW-DF2": 1.07, "RPBE": 0.97, "BEEF-vdW": 1.0, "r²SCAN+rVV10": 1.1, "range": "0.13 eV, 13% of their mean size", "signs": "agree"}, "in_rev-vdW-DF2": {"move_off_the_site_Å": 0.01, "height_over_the_clean_face's_outermost_atoms_Å": -4.92, "nearest_neighbours_Å": {"Al": [2.8, 2.8, 2.82, 2.82, 2.82, 2.82, 2.84, 2.84], "Sc": [2.87, 2.92, 2.92, 2.92]}, "bader_charge_e": -1.17, "largest_move_of_a_film_atom_Å": 0.12, "it_and_its_neighbours_Å": "Mo 0.00 0.00 -4.92; Al 0.02 2.80 -4.95; Al 2.42 1.41 -4.95; Al -2.43 -1.43 -4.90; Al -0.02 -2.82 -4.90; Al -0.78 1.42 -7.22; Al 1.62 0.03 -7.22; Al 0.79 -1.45 -2.61; Al -1.65 -0.04 -2.61; Sc 0.82 1.42 -2.56; Sc -2.53 1.45 -4.92; Sc 2.52 -1.47 -4.92; Sc -0.84 -1.45 -7.31"}}], "run_times": ["rev-vdW-DF2 single points on a crystal at several volumes in VASP, 3 runs (1 to 4 atoms): 353 to 396 s each on 16 vCPUs (AMD EPYC).", "RPBE single points on a crystal at several volumes in VASP, 3 runs (1 to 4 atoms): 19 to 30 s each on 16 vCPUs (AMD EPYC).", "BEEF-vdW single points on a crystal at several volumes in VASP, 3 runs (1 to 4 atoms): 347 to 420 s each on 16 vCPUs (AMD EPYC).", "r²SCAN+rVV10 single points on a crystal at several volumes in VASP, 3 runs (1 to 4 atoms): 94 to 170 s each on 16 vCPUs (AMD EPYC).", "a search with the learned potential PET-MAD, 4 runs (72 atoms): 53 to 69 s each on 16 vCPUs (AMD EPYC).", "rev-vdW-DF2 relaxation of a slab in VASP, with the learned potential PET-MAD choosing the steps, 5 runs (72 atoms): 276 to 415 s each on 16 vCPUs (AMD EPYC).", "rev-vdW-DF2 single point on a slab in VASP, with Bader's charges by critic2, 4 runs (72 atoms): 544 to 1,206 s each on 16 vCPUs (AMD EPYC).", "RPBE, BEEF-vdW and r²SCAN+rVV10 single points on a slab in VASP, 4 runs (72 atoms): 2,562 to 3,843 s each on 16 vCPUs (AMD EPYC, Intel Xeon).", "rev-vdW-DF2 test for spin in VASP, 4 runs (72 atoms): 684 to 1,183 s each on 16 vCPUs (AMD EPYC)."]}